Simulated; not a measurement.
{"material": "rutile TiO₂ with 1 N for O and 1 F for O in 8 formula units, in the lowest arrangement found, stress-free", "wanted": "its energy against competing phases", "series": ["rutile TiO₂ with n times 1 N for O and 1 F for O, in the lowest arrangement found, stress-free: the share changes", "rutile TiO₂ with 1 N for O in 8 formula units, made neutral, in the lowest arrangement found, stress-free: what makes it neutral changes"], "method": "Plane-wave PAW DFT in VASP 6.6.1 (a patched build, r10), at 0 K and without spin, in a neutral periodic cell, Ti₈O₁₄NF. It has a cutoff of 600 eV, mostly the GW potentials, a correction for Pulay stress, and 16 k-points, moved a quarter of a step off Γ. The learned potential PET-MAD relaxed all 7 distinct arrangements of the added and missing atoms. It then searched for distortions from 188 shaken starts, and PBEsol relaxed its lowest 6 minima and went on from the lowest. The arrangements had two searches, of which the second and longer favoured symmetric ones, and replaced the first only if PBEsol put it 3 meV per formula unit lower. Each functional relaxed the atoms and the lattice itself, and went on downhill wherever a vibration at Γ was unstable, alone or with a strain, whose stiffness was taken from the learned potential. So only distortions with this cell's period were tried. Each other phase has its own search and relaxations, in a cell and on a k-mesh of its own. The α-PbO₂-type cell had no test of its vibrations in DFT. HSE06's energies are for the r²SCAN+rVV10 structures, as PBEsol's on a fine k-mesh plus the hybrid's change from it on a coarse one.", "definitions": "A formula unit is that of the undoped host, TiO₂, with its share of any added or missing atoms. Energies have no zero-point or thermal part, and no surfaces. A cell's framework is the bonds of the cations on Ti's sites, up to 1.3 times each one's mean length. The cell counts as its phase while it keeps most of the ideal framework's bonds, gains few others, and keeps roughly its shape, so it may be tilted, distorted, or rebuilt around a dopant. Coordinations are Hoppe's effective ones.", "known_errors": ["Against measurements, where the first method is judged by marks that were set beforehand.", "The enthalpy from undoped rutile to anatase, brookite and α-PbO₂-type TiO₂, in r²SCAN+rVV10, PBEsol, the LDA and HSE06: 3 changes are off by 169%, 287%, 240% and 305% of their mean size (mark 50%); the sign is right in 0, 0, 0 and 0 of 3 (mark 100%). That misses.", "Every method here puts undoped anatase, brookite and α-PbO₂-type TiO₂ below rutile, though all three are measured to lie above it.", "In four cases, finer k-meshes moved these energies by up to 1.5 meV per formula unit (6% of that difference), and HSE06's by up to 4 meV (1% of that one).", "A doped cell is one arrangement, and not an average over them. So the arrangement, and the cell's shape, can decide the sign of a change, and of a trend with the share.", "The learned potential slightly favours polar forms. Of the first 135 cells that were searched again from another seed, two ended lower, by 1 and 4 meV per formula unit. "], "the anatase phase's energy over the rutile one's, in meV per formula unit": {"r²SCAN+rVV10": 1.5, "PBEsol": -55.0, "LDA": -29.9, "HSE06": -80.1, "methods_agree_on_the_sign": "too close to tell"}, "the α-PbO₂-type phase's energy over the rutile one's, in meV per formula unit": {"r²SCAN+rVV10": -13.8, "PBEsol": -9.6, "LDA": -18.0, "HSE06": 8.2, "methods_agree_on_the_sign": "no"}, "changes": {"from": "rutile TiO₂, stress-free", "the anatase phase's energy over the rutile one's, in meV per formula unit": {"r²SCAN+rVV10": 5.8, "PBEsol": 7.8, "LDA": 4.7, "HSE06": 11.2, "methods_agree_on_the_sign": "yes"}, "the α-PbO₂-type phase's energy over the rutile one's, in meV per formula unit": {"r²SCAN+rVV10": 12.8, "PBEsol": 12.8, "LDA": 10.5, "HSE06": 14.4, "methods_agree_on_the_sign": "yes"}}, "each_phase_in_r²SCAN+rVV10": {"rutile": {"space_group": "Cm", "a_b_c_A": [4.6, 4.6, 2.971], "volume_per_formula_unit_A3": 31.43, "mean_bond_A_and_coordination": {"Ti": [1.951, 5.8]}, "framework's_bonds": {"ideal": 48, "lost": 0, "new": 0}, "largest_shift_from_an_ideal_site_A": 0.18, "HSE06_gap_eV": 3.2}, "anatase": {"space_group": "Cmm2", "a_b_c_A": [3.809, 3.78, 9.53], "volume_per_formula_unit_A3": 34.3, "mean_bond_A_and_coordination": {"Ti": [1.946, 5.8]}, "framework's_bonds": {"ideal": 48, "lost": 0, "new": 0}, "largest_shift_from_an_ideal_site_A": 0.13, "HSE06_gap_eV": 2.81}, "α-PbO₂-type": {"space_group": "P1", "a_b_c_A": [4.547, 5.517, 4.911], "volume_per_formula_unit_A3": 30.8, "mean_bond_A_and_coordination": {"Ti": [1.943, 5.5]}, "framework's_bonds": {"ideal": 48, "lost": 0, "new": 0}, "largest_shift_from_an_ideal_site_A": 0.24, "HSE06_gap_eV": 3.57}}, "run_times": ["a search with the learned potential PET-MAD, 3 runs (24 atoms): 83 to 96 s each on 16 vCPUs (AMD EPYC, Intel Xeon).", "a search with the learned potential PET-MAD, 3 runs (24 atoms): 107 to 114 s each on 32 vCPUs (AMD EPYC, Intel Xeon).", "PBEsol relaxation in VASP, 15 runs (24 atoms): 62 to 353 s each on 16 vCPUs (AMD EPYC, Intel Xeon).", "PBEsol forces on displaced atoms in VASP, 10 runs (24 atoms): 618 to 1,668 s each on 16 vCPUs (AMD EPYC, Intel Xeon).", "r²SCAN+rVV10 relaxation in VASP, 3 runs (24 atoms): 406 to 1,195 s each on 16 vCPUs (AMD EPYC, Intel Xeon).", "PBEsol permittivity and Born charges by perturbation theory in VASP, 3 runs (24 atoms): 623 to 1,117 s each on 16 vCPUs (AMD EPYC, Intel Xeon).", "r²SCAN+rVV10 forces on displaced atoms in VASP, 7 runs (24 atoms): 690 to 1,896 s each on 16 vCPUs (AMD EPYC, Intel Xeon).", "r²SCAN+rVV10 relaxation under constant forces in VASP, 3 runs (24 atoms): 1,105 to 1,619 s each on 16 vCPUs (AMD EPYC).", "r²SCAN+rVV10 levels on a fine mesh in VASP (24 atoms): 368 s on 16 vCPUs (AMD EPYC).", "PBEsol relaxation under constant forces in VASP, 2 runs (24 atoms): 383 to 529 s each on 16 vCPUs (AMD EPYC).", "PBEsol levels on a fine mesh in VASP, 4 runs (24 atoms): 220 to 267 s each on 16 vCPUs (AMD EPYC, Intel Xeon).", "LDA relaxation in VASP, 3 runs (24 atoms): 120 to 449 s each on 16 vCPUs (AMD EPYC, Intel Xeon).", "LDA forces on displaced atoms in VASP, 4 runs (24 atoms): 124 to 816 s each on 16 vCPUs (AMD EPYC).", "LDA permittivity and Born charges by perturbation theory in VASP (24 atoms): 1,017 s on 16 vCPUs (AMD EPYC).", "LDA relaxation under constant forces in VASP, 2 runs (24 atoms): 366 to 371 s each on 16 vCPUs (AMD EPYC).", "LDA levels on a fine mesh in VASP (24 atoms): 337 s on 16 vCPUs (AMD EPYC).", "HSE06 single point in VASP, 3 runs (24 atoms): 412 to 601 s each on 32 vCPUs (AMD EPYC, Intel Xeon).", "dielectric-dependent hybrid single point in VASP (24 atoms): 576 s on 32 vCPUs (AMD EPYC)."]}